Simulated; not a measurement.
{"fragment": "cyclo[CH2CH2CHCHCH2CHCHCH]", "formula": "C8H11", "face": "θ-CuAl₂(101)", "about": "Part of a network of reactions for the thermal atomic layer deposition of CuAl2 on itself. The slab was cut from the crystal at rev-vdW-DF2's lattice (a = 6.044, c = 4.870 Å), and is 6.3 Å thick, with its lowest 42% of atoms held and Al and Cu outermost. In rev-vdW-DF2 its surface energy is 20% above that of the lowest face that was tried, (001), at chemical potentials midway between those of the film's equilibria with its two neighbouring solids. In rev-vdW-DF2's tests of this slab with Cl, CO and an adatom, a finer k-mesh than the energies' moved an energy of adsorption by up to 0.03 eV (2.5%), a wider cell (where the site was the same) by 0.01 eV (1.1%), and more held layers by 0.11 eV (10.4%), where the percentages are of those energies' mean size. By rev-vdW-DF2's static energies this ending would take up more Al even at the film's Al-poor limit, so a lone fragment here binds to a face that would probably be partly covered. The film is taken to be this form of the crystal, though it may grow in another, or be amorphous.", "method": "Plane-wave PAW DFT. rev-vdW-DF2 made the structures and vibrations, from starts that learned potentials proposed, and r²SCAN+rVV10, optB88-vdW and RPBE are single points on those structures. optB88-vdW is close kin to rev-vdW-DF2, so their agreement shows little, and RPBE has no dispersion, so it binds large fragments too weakly. A star marks what is adsorbed. Each fragment is alone in its cell on a clean face, where a film that grows is crowded and rough. Energies are electronic, with no zero-point energy unless they say so. The slab is Al48Cu24, with its lowest 30 atoms held, in a cell of 1.41 nm² by 25 Å, with a dipole correction. Its k-mesh is 2×2 shifted for structures and 3×3 shifted for energies, which are extrapolated from a Gaussian smearing of 0.2 eV. Each energy had a search for lower electronic states. rev-vdW-DF2's also tested for a magnet, and the other methods have spin only where it found one. Free molecules and solids were relaxed in rev-vdW-DF2 too, in cells and meshes of their own, and each method has one cutoff for them and the slab. Atoms count as bonded within 1.22 times the sum of their covalent radii plus 0.1 Å, and hollows of different stacking aren't told apart. Wavenumbers are with the slab held still, so by the reduced mass the stretch of a bond to one of its atoms is too low, by up to about half where that atom is much the lighter.", "search": "The learned potential PET-MAD relaxed 112 starts, which were made by docking it at random sites. It then tried 96 changes to the lowest. Another learned potential relaxed 144 more starts. DFT relaxed 5 of the proposed structures.", "known_errors": ["Against 9 binding energies of H, O and small molecules on Ru, Rh and Ir, derived from measurements, the mean absolute error was 0.33 eV (29% of the mean size) in rev-vdW-DF2, 0.49 (43%) in r²SCAN+rVV10, 0.33 (29%) in optB88-vdW and 0.29 (25%) in RPBE. In rev-vdW-DF2, all of them were too strong. RPBE's error is mostly that of NH₃ and two alkanes, which it binds too weakly or not at all. In rev-vdW-DF2, 7 differences between them of over 0.2 eV (0.61 on average) were 25% off, and 100% had the right sign. So rev-vdW-DF2 missed our pass mark (0.2 eV and 25%, with differences under 50% off and 85% right in sign). Trends between faces are barely tested. No measured case had a halogen, a precursor or a large ligand, or was on Mo or a compound.", "A random 75 early fragments were searched again, about three times as hard and from another seed. In rev-vdW-DF2 that found a state over 0.1 eV lower (3% of a mean formation energy) in 6 of them, by at most 0.8 eV. The larger ones among them had had about 50 to 65 starts on PET-MAD, where later ones have 112."], "first_starts_that_became_something_else_on_PET-MAD": {"[CH]1[CH][CH]2[CH2][CH]2[CH][CH2][CH2]1*": 3, "[CH]1[CH][CH2][CH]2[CH][CH]2[CH2][CH2]1*": 1, "[CH]1[CH][CH]2[CH2][CH2][CH][CH]2[CH2]1*": 1, "[CH]1[CH][CH]2[CH2][CH2][CH]2[CH][CH2]1*": 1}, "formation_energy_eV": {"reaction": "8 CH4(g) → cyclo[CH2CH2CHCHCH2CHCHCH]* + 10.5 H2(g)", "rev-vdW-DF2": 7.79, "r²SCAN+rVV10": 8.7, "optB88-vdW": 7.67, "RPBE": 9.99, "range": "2.32 eV, 27% of their mean size (1.03 eV without RPBE)", "signs": "agree"}, "in_rev-vdW-DF2": {"bonded": "C to 1 Al; C to 1 Cu", "bonds_to_the_slab_Å": {"C3–Al(s)": [2.03], "C18–Cu(s)": [2.31]}, "own_bonds_Å": {"C1–C3": 1.48, "C3–C5": 1.55, "C5–C8": 1.5, "C8–C10": 1.34, "C10–C12": 1.51, "C12–C15": 1.55, "C1–C18": 1.38, "C15–C18": 1.5}, "bader_charge_e": -0.68, "bader_charges_e": {"C1": -0.09, "C3": -0.56, "C5": 0.05, "C8": -0.04, "C10": -0.04, "C12": 0.04, "C15": 0.04, "C18": -0.1}, "work_function_eV": {"clean": 4.6, "with_it": 4.23}, "d_band_centre_of_the_bonded_atoms_when_clean_eV": -3.3, "largest_move_of_a_slab_atom_Å": 0.72, "poses_and_their_eV_above_it_on_the_structures_mesh": [["C to 1 Al; C to 1 Cu", 0.0], ["C to 1 Cu; C to 1 Al", 0.1], ["C to 1 Cu (×2); C to 1 Al", 0.11], ["C to 1 Cu; C to 1 Al", 0.11]], "structure_Å": "C1 0.00 0.00 1.94; H2 1.10 -0.03 1.99; C3 -0.61 1.35 1.88; H4 0.18 2.10 2.04; C5 -1.80 1.63 2.83; H6 -2.75 1.25 2.42; H7 -1.93 2.72 2.88; C8 -1.59 1.08 4.21; H9 -1.14 1.76 4.94; C10 -1.87 -0.17 4.63; H11 -1.66 -0.40 5.68; C12 -2.44 -1.32 3.84; H13 -2.07 -2.25 4.30; H14 -3.54 -1.35 3.97; C15 -2.12 -1.37 2.33; H16 -2.70 -0.62 1.78; H17 -2.46 -2.35 1.95; C18 -0.65 -1.21 2.07; H19 -0.03 -2.07 2.32; Al(s) -1.16 1.64 -0.06; Cu(s) -0.10 -1.12 -0.17"}, "run_times": ["a search for a fragment's poses with the learned potential PET-MAD (91 atoms): 578 s on 16 vCPUs (AMD EPYC).", "relaxations with a learned potential, and not DFT (91 atoms): 30 s on one shared H100.", "rev-vdW-DF2 relaxation of a slab, 6 runs (72 to 91 atoms): 53 to 431 s each on 16 vCPUs (AMD EPYC, Intel Xeon).", "rev-vdW-DF2 single point on a slab, with a search for lower electronic states, 3 runs (72 to 91 atoms): 18 to 367 s each on 16 vCPUs (AMD EPYC, Intel Xeon).", "r²SCAN+rVV10 single point on a slab, with a search for lower electronic states, 2 runs (72 to 91 atoms): 136 to 322 s each on 16 vCPUs (AMD EPYC, Intel Xeon).", "optB88-vdW single point on a slab, with a search for lower electronic states, 2 runs (72 to 91 atoms): 32 to 80 s each on 16 vCPUs (Intel Xeon).", "RPBE single point on a slab, with a search for lower electronic states, 2 runs (72 to 91 atoms): 27 to 74 s each on 16 vCPUs (AMD EPYC, Intel Xeon).", "rev-vdW-DF2 force constants of an adsorbate by finite differences in the DFT code, 4 runs (91 atoms): 402 to 1,362 s each on 16 vCPUs (Intel Xeon)."]}